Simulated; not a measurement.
{"material": "amorphous SiO₂/largely crystalline HfO₂ with an oxide layer of 50% Ac and 50% Ge", "family": "dipole layers between amorphous silica and largely crystalline hafnia", "design": {"dopant": "Ge", "codopant": "Ac", "share": 50}, "added_cations_1e14_per_cm2": {"Ac": 3.63, "Ge": 3.63}, "method": "Learned potentials made this structure. NEP89 quenched the two films, and PET-MAD relaxed them, and then, with every mass set to 25 u, melted the middle of the stack at 5000 K, held it at 3200 K for 4.5 ps, cooled it to 1400 K in 9 ps and then to 100 K, and relaxed it. r²SCAN at 500 eV (PAW, Γ point, dipole correction) then relaxed it for up to 12 steps, towards 0.12 eV/Å. Atoms tagged 0 stayed where the potentials put them, and those tagged 2 moved as one body. The undoped stacks' and crystalline oxides' values were calculated beforehand in the DFT code, with the same PAW files. A threshold shift is the vacuum step of a blank, which is the same stack with a layer of HfO₂, less this stack's.", "check_against_measurements": "This method missed its check: for six elements, differences between mean shifts were 0.32 V off, where 0.25 was allowed and predicting no change gives 0.44. That supports a large change's direction, and not its size. The other quantities are unchecked. No measured shift was compared for Ac. No measured shift was compared for Ge.", "limits": "There is no silicon channel, gate metal or fixed charge, and the layer was put at the interface by hand. The potentials have no explicit long-range electrostatics. PET-MAD's energies favour large dipoles more than r²SCAN's do, so it probably exaggerates differences between layers. The slab's free faces can set its gap. The melt's height is fixed by an assumed volume for each oxide, which the added thickness mostly repeats.", "note": "This is one small glass. Its step scatters from glass to glass by 0.6 to 1.2 V, depending on the layer, so only the mean of many is a prediction. A state's shares are as the DFT code divides it among the atoms, and another division would give other shares.", "zero_of_the_shifts": "The blank only adds HfO₂ to HfO₂, which should shift nothing, yet its vacuum step lies 0.26 ± 0.05 V from that of the stack with no layer, for an unknown cause. So the zero of these shifts is unsure by about that much, and those from the blank were mostly more negative than the measured ones.", "threshold_shift_of_all_cells_V": {"mean": -0.442, "standard_error": 0.082, "cells": 124, "mean_from_the_stack_with_no_layer": -0.177}, "r2SCAN": {"vacuum_step_hafnia_less_silica_eV": -1.875, "slab_gap_eV": 3.709, "highest_filled_state_shares": {"O": 0.96, "Si": 0.03, "Hf": 0.0, "Ac": 0.01, "Ge": 0.0}, "lowest_empty_state_shares": {"O": 0.4, "Si": 0.0, "Hf": 0.58, "Ac": 0.0, "Ge": 0.02}, "threshold_shift_V": 0.252, "largest_force_left_eV_per_angstrom": 0.636, "dopants": {"Ac": {"effective_coordination_number": 6.07, "oxygen_bond_angstrom": 2.595, "share_of_its_oxygens_on_Si": 0.55, "share_of_its_oxygens_on_Hf": 0.55}, "Ge": {"effective_coordination_number": 4.29, "oxygen_bond_angstrom": 1.792, "share_of_its_oxygens_on_Si": 0.19, "share_of_its_oxygens_on_Hf": 0.62}}, "Si_O_Si_bridges": 41, "oxygens_on_one_Si": 14, "O_O_bonds": 0}, "structure_from_the_learned_potentials": {"cell_angstrom": [10.5, 10.5, 29.0], "elements": "O Si O Si O O O Si Si Si Si O O O O O O O Si O O O O O O O O Si Si O O O Si Si Si Si O O O O O Si O Si Si O O Si O O O Si Si Si O O Si O O O O O O O O O O Si Si O O Si O O O O Hf O Hf O Hf O O O O O O O Hf O O O O Hf O Hf Hf Hf Hf Hf O O O O O O O O Hf Hf O O O O O O O O Hf Hf O O Hf O Hf O O Hf O Hf O Hf O O Hf O Hf O Hf Hf O Hf O O O O Ac O Ge Ac O O Ac O O O O Ac O O O O Ge O Ge Ge", "tags": "1110001101110111100011001101110100101100111100011110000000010000010000011221121111111212211212212211222212111121112221121222222221121121221211221111111111111111111111", "positions_angstrom": [[10.231, 4.396, 13.191], [5.704, 5.771, 15.125], [7.156, 2.191, 10.053], [8.991, 2.382, 6.155], [5.299, 9.043, 7.054], [9.316, 6.219, 5.069], [3.585, 8.293, 14.176], [10.295, 10.257, 10.311], [4.609, 7.704, 7.637], [0.445, 4.758, 10.005], [7.035, 2.59, 11.604], [9.832, 1.934, 15.093], [9.418, 9.768, 7.416], [1.371, 0.141, 10.081], [7.352, 5.254, 9.721], [3.673, 7.329, 11.7], [3.996, 5.294, 9.66], [3.86, 3.095, 7.942], [1.38, 1.75, 6.514], [6.755, 5.609, 5.061], [5.919, 1.676, 12.386], [4.564, 7.774, 9.237], [10.026, 8.776, 5.068], [5.055, 3.831, 5.802], [8.459, 2.528, 12.415], [9.159, 0.702, 9.513], [8.08, 2.36, 7.509], [4.458, 6.685, 10.408], [0.963, 5.488, 12.804], [0.926, 5.731, 11.217], [10.437, 7.407, 7.266], [9.835, 10.022, 11.826], [5.292, 5.45, 5.735], [2.692, 6.386, 6.086], [2.611, 0.949, 9.316], [8.342, 5.941, 8.694], [5.872, 6.596, 11.197], [8.299, 6.212, 12.117], [0.071, 2.704, 6.427], [8.96, 0.892, 5.45], [1.753, 4.169, 9.292], [9.956, 3.074, 12.218], [9.871, 5.595, 9.189], [0.739, 1.596, 14.319], [9.948, 10.167, 5.918], [8.339, 5.241, 7.254], [8.464, 3.611, 5.236], [7.805, 1.337, 8.804], [1.914, 2.538, 14.88], [0.598, 2.02, 12.712], [6.556, 4.463, 14.745], [4.161, 2.634, 6.42], [5.199, 0.071, 7.569], [8.218, 5.172, 5.635], [0.951, 0.298, 5.915], [2.693, 2.35, 5.748], [10.4, 7.28, 5.636], [2.547, 5.174, 7.179], [3.906, 0.121, 8.547], [10.25, 8.734, 9.67], [8.208, 7.57, 8.535], [5.4, 6.366, 7.102], [3.919, 6.022, 5.052], [6.625, 0.3, 8.276], [1.715, 1.569, 8.077], [3.185, 1.88, 10.516], [4.995, 1.237, 6.443], [9.597, 8.398, 8.266], [3.162, 4.442, 8.507], [3.12, 7.67, 6.98], [1.366, 6.71, 5.234], [7.108, 5.553, 11.308], [6.411, 6.292, 16.518], [1.773, 9.682, 23.944], [1.774, 6.184, 23.949], [1.252, 5.552, 16.238], [3.873, 4.213, 19.783], [1.771, 2.682, 23.945], [8.501, 0.767, 16.169], [2.294, 7.287, 19.046], [4.258, 0.843, 19.809], [4.91, 6.157, 20.133], [2.843, 0.58, 16.924], [8.124, 9.915, 19.697], [9.979, 7.774, 17.901], [4.178, 4.435, 21.935], [7.624, 2.503, 16.829], [9.427, 4.44, 21.934], [2.924, 7.933, 23.52], [0.072, 9.675, 20.293], [2.958, 9.919, 19.791], [9.431, 7.932, 21.935], [7.635, 9.421, 17.183], [2.92, 0.933, 23.517], [6.698, 0.935, 22.131], [1.006, 6.123, 18.127], [0.338, 9.682, 22.415], [5.588, 6.184, 22.419], [3.816, 8.162, 19.82], [9.338, 8.114, 19.852], [9.424, 0.939, 21.932], [1.453, 4.435, 22.13], [9.464, 9.686, 23.883], [9.462, 2.687, 23.885], [10.256, 6.186, 20.095], [9.466, 6.184, 23.891], [10.097, 4.449, 17.958], [9.478, 9.537, 15.443], [2.781, 9.911, 15.409], [9.327, 4.23, 19.767], [6.702, 4.436, 22.129], [5.13, 4.274, 18.216], [5.39, 2.711, 20.315], [4.19, 0.614, 14.133], [4.174, 0.934, 21.935], [7.025, 6.184, 23.948], [4.215, 9.685, 23.893], [10.215, 3.464, 10.69], [6.6, 2.803, 18.542], [8.169, 0.935, 23.517], [5.515, 9.603, 20.346], [4.215, 6.182, 23.888], [8.174, 7.933, 23.519], [1.458, 7.934, 22.129], [2.92, 4.432, 23.519], [7.022, 2.686, 23.946], [6.705, 7.933, 22.131], [5.584, 2.685, 22.419], [7.024, 9.683, 23.945], [9.557, 0.912, 19.76], [0.149, 2.666, 20.225], [5.586, 9.683, 22.42], [9.866, 0.994, 17.784], [4.116, 5.644, 15.374], [0.335, 2.685, 22.416], [7.534, 4.766, 18.928], [8.172, 4.435, 23.518], [1.449, 0.934, 22.128], [2.411, 6.608, 15.016], [0.337, 6.185, 22.419], [3.084, 2.358, 19.324], [6.166, 6.222, 18.463], [4.18, 7.94, 21.938], [4.212, 2.684, 23.887], [8.156, 2.446, 19.742], [0.73, 6.863, 13.625], [1.574, 2.501, 17.447], [5.235, 8.247, 18.297], [4.805, 7.896, 12.997], [8.721, 4.517, 15.58], [6.482, 4.106, 11.796], [8.802, 6.953, 15.464], [9.184, 8.234, 13.168], [2.227, 4.672, 18.792], [5.879, 9.29, 12.674], [2.389, 4.948, 13.303], [2.072, 8.193, 16.151], [3.374, 2.684, 12.7], [5.922, 6.872, 13.899], [7.146, 0.44, 14.667], [5.909, 0.74, 18.475], [1.233, 0.066, 14.367], [8.946, 8.291, 16.552], [7.494, 7.567, 19.225], [5.822, 0.323, 13.582], [6.606, 9.43, 18.81]]}, "structure_after_r2SCAN": {"cell_angstrom": [10.5, 10.5, 29.0], "elements": "O Si O Si O O O Si Si Si Si O O O O O O O Si O O O O O O O O Si Si O O O Si Si Si Si O O O O O Si O Si Si O O Si O O O Si Si Si O O Si O O O O O O O O O O Si Si O O Si O O O O Hf O Hf O Hf O O O O O O O Hf O O O O Hf O Hf Hf Hf Hf Hf O O O O O O O O Hf Hf O O O O O O O O Hf Hf O O Hf O Hf O O Hf O Hf O Hf O O Hf O Hf O Hf Hf O Hf O O O O Ac O Ge Ac O O Ac O O O O Ac O O O O Ge O Ge Ge", "tags": "1110001101110111100011001101110100101100111100011110000000010000010000011221121111111212211212212211222212111121112221121222222221121121221211221111111111111111111111", "positions_angstrom": [[10.214, 4.29, 13.167], [5.085, 5.365, 14.956], [7.186, 2.168, 10.009], [8.991, 2.382, 6.155], [5.299, 9.043, 7.054], [9.316, 6.219, 5.069], [3.334, 8.234, 14.102], [10.303, 10.282, 10.281], [4.609, 7.704, 7.637], [0.421, 4.69, 9.992], [6.963, 2.5, 11.542], [9.712, 1.538, 14.936], [9.418, 9.768, 7.416], [1.381, 0.102, 10.037], [7.286, 5.257, 9.66], [3.445, 7.179, 11.574], [4.016, 5.264, 9.604], [3.86, 3.095, 7.942], [1.38, 1.75, 6.514], [6.755, 5.609, 5.061], [5.903, 1.481, 12.259], [4.562, 7.777, 9.233], [10.026, 8.776, 5.068], [5.055, 3.831, 5.802], [8.351, 2.591, 12.451], [9.189, 0.716, 9.45], [8.08, 2.36, 7.509], [4.384, 6.652, 10.353], [0.94, 5.397, 12.828], [0.932, 5.592, 11.235], [10.437, 7.407, 7.266], [9.778, 10.124, 11.781], [5.292, 5.45, 5.735], [2.692, 6.386, 6.086], [2.625, 0.966, 9.335], [8.342, 5.941, 8.694], [5.752, 6.512, 11.198], [8.147, 5.982, 12.137], [0.071, 2.704, 6.427], [8.96, 0.892, 5.45], [1.729, 4.154, 9.249], [9.905, 3.015, 12.165], [9.849, 5.594, 9.23], [0.625, 1.258, 14.118], [9.948, 10.167, 5.918], [8.339, 5.241, 7.254], [8.464, 3.611, 5.236], [7.822, 1.316, 8.768], [1.85, 2.024, 14.848], [0.493, 1.9, 12.617], [5.383, 3.901, 14.309], [4.161, 2.634, 6.42], [5.199, 0.071, 7.569], [8.218, 5.172, 5.635], [0.951, 0.298, 5.915], [2.693, 2.35, 5.748], [10.4, 7.28, 5.636], [2.547, 5.174, 7.179], [3.906, 0.121, 8.547], [10.197, 8.73, 9.696], [8.208, 7.57, 8.535], [5.4, 6.366, 7.102], [3.919, 6.022, 5.052], [6.625, 0.3, 8.276], [1.715, 1.569, 8.077], [3.189, 1.877, 10.545], [4.995, 1.237, 6.443], [9.597, 8.398, 8.266], [3.162, 4.442, 8.507], [3.12, 7.67, 6.98], [1.366, 6.71, 5.234], [6.964, 5.44, 11.244], [6.259, 5.488, 16.13], [1.135, 9.038, 23.525], [1.136, 5.54, 23.53], [0.755, 5.529, 16.0], [3.338, 3.57, 19.4], [1.133, 2.038, 23.526], [8.303, 0.332, 15.813], [1.694, 6.64, 18.822], [3.561, 0.223, 19.096], [4.361, 5.518, 19.737], [2.826, 0.336, 17.058], [7.517, 9.254, 19.27], [9.414, 7.162, 17.584], [3.54, 3.79, 21.516], [7.161, 1.96, 16.341], [8.789, 3.796, 21.515], [2.285, 7.289, 23.101], [-0.562, 9.033, 19.905], [2.355, 9.253, 19.408], [8.793, 7.288, 21.516], [7.108, 8.815, 16.738], [2.282, 0.289, 23.098], [6.06, 0.291, 21.712], [0.398, 5.525, 17.897], [-0.301, 9.038, 21.996], [4.95, 5.54, 22.0], [3.269, 7.551, 19.409], [8.682, 7.472, 19.467], [8.786, 0.295, 21.513], [0.815, 3.79, 21.711], [8.826, 9.042, 23.464], [8.824, 2.043, 23.466], [9.631, 5.527, 19.751], [8.828, 5.54, 23.472], [9.536, 3.855, 17.556], [9.281, 9.052, 15.321], [2.704, 9.871, 15.302], [8.687, 3.594, 19.359], [6.064, 3.792, 21.71], [4.553, 3.622, 17.773], [4.809, 2.041, 19.821], [4.257, 0.439, 14.16], [3.536, 0.29, 21.516], [6.387, 5.54, 23.529], [3.577, 9.041, 23.474], [10.138, 3.397, 10.631], [6.024, 2.163, 18.055], [7.531, 0.291, 23.098], [4.9, 9.037, 19.868], [3.577, 5.538, 23.469], [7.536, 7.289, 23.1], [0.82, 7.29, 21.71], [2.282, 3.788, 23.1], [6.383, 2.042, 23.527], [6.067, 7.289, 21.712], [4.946, 2.041, 22.0], [6.386, 9.039, 23.526], [8.92, 0.257, 19.417], [-0.488, 2.038, 19.819], [4.948, 9.039, 22.001], [9.432, 0.419, 17.503], [3.716, 5.672, 15.757], [-0.303, 2.041, 21.997], [6.914, 4.12, 18.569], [7.534, 3.791, 23.099], [0.811, 0.289, 21.709], [2.083, 6.657, 15.116], [-0.301, 5.541, 22.0], [2.34, 1.79, 19.324], [5.574, 5.576, 18.035], [3.542, 7.296, 21.519], [3.573, 2.04, 23.468], [7.551, 1.793, 19.277], [0.658, 6.83, 13.529], [0.946, 2.03, 17.33], [4.704, 7.612, 17.83], [4.489, 7.702, 12.914], [8.051, 4.117, 15.03], [6.306, 3.983, 11.677], [8.415, 6.525, 14.998], [9.118, 8.165, 12.933], [1.713, 4.067, 18.358], [5.558, 9.022, 12.417], [2.347, 4.889, 13.41], [1.93, 8.284, 16.169], [3.544, 2.716, 12.875], [5.381, 6.506, 13.811], [7.265, -0.127, 14.102], [5.453, 0.117, 17.954], [1.076, -0.288, 14.177], [8.478, 7.756, 16.197], [6.899, 6.851, 18.847], [5.735, 0.032, 13.32], [6.015, 8.862, 18.324]]}, "run_times": ["melt and quench of 2 cells with the learned potential PET-MAD, 64 runs (166 atoms): 2,563 to 6,130 s each on 4 vCPUs (AMD EPYC, Intel Xeon).", "r²SCAN relaxation, 128 runs (166 atoms): 280 to 3,673 s each on 16 vCPUs (AMD EPYC, Intel Xeon).", "HSE06 single point, 4 runs (166 atoms): 729 to 1,142 s each on 16 vCPUs (AMD EPYC)."]}